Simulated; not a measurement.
{"formula": "Sr2Au4In3Sn", "space_group": "P-4m2", "property": "plasma frequency and Fermi velocity", "method": {"name": "r²SCAN", "program": "The DFT code and BoltzTraP2 26.3.1", "known_error": "In our tests on 28 metals, its plasma frequencies missed the measured ones by 13% in the median and were mostly too high, most of all in the magnets Fe and FeSn, at 1.7 and 2.6 times the measured."}, "notes": ["BoltzTraP2 interpolated the bands from 1350 irreducible k-points. The sums over the Fermi surface are at 300 K, without spin–orbit coupling. The plasma frequency is Drude's, unscreened. All electrons are taken to have one mean free path λ, which isn't calculated. Correlations that make electrons heavier are left out."], "structure": {"cell": {"a": 4.75, "c": 11.137}, "sites": [["Sr", "2g", 0, 0.5, 0.2429], ["Au", "1a", 0, 0, 0], ["Au", "1b", 0.5, 0.5, 0], ["Au", "2g", 0, 0.5, 0.6343], ["In", "1c", 0.5, 0.5, 0.5], ["In", "2g", 0, 0.5, 0.8766], ["Sn", "1d", 0, 0, 0.5]], "relaxed_in": "r²SCAN", "starting_structure": "a calculated one from the Alexandria database"}, "values": {"plasma_frequency_eV": 4.72, "rms_fermi_velocity_1e5_m_per_s": 7.32, "resistivity_times_mean_free_path_1e-16_ohm_m2": 16.8, "lowest_plasma_frequency_eV": 2.71, "highest_plasma_frequency_eV": 5.45, "resistivity_times_mean_free_path_along_best_axis_1e-16_ohm_m2": 12.5, "resistivity_times_mean_free_path_along_worst_axis_1e-16_ohm_m2": 54.5}, "ground_state": {"method": "r²SCAN", "program": "dft", "energy_above_hull_meV_per_atom": 35, "magnetic_order": "none"}, "notes_on_the_results": {"notes": ["The plasma frequency is 5.45 eV in the ab plane and 2.71 along c, with a root mean square of 4.72. On their own k-mesh, these sums have 0.40 states per eV and atom at the Fermi level.", "The resistivity times λ is 12.5 × 10⁻¹⁶ Ω m² in the ab plane and 54.5 along c, with a harmonic mean of 16.8."]}, "run_times": {"this_property": ["r²SCAN single point with band energies (10 atoms, 196 k-points, bands at 40 k-points): 30 s on 4 vCPUs (AMD EPYC).", "r²SCAN single point with band energies, 9 runs (10 atoms, 196 k-points): from 14 s (bands at 216 k-points) to 60 s (bands at 544 k-points) on 16 vCPUs, summing to 5.6 min.", "BoltzTraP2, band interpolation and Boltzmann transport, 5 runs (10 atoms, 7 bands): from 6 s (40 irreducible k-points) to 17 s (1,350 irreducible k-points) on 4 vCPUs (AMD EPYC), summing to 50 s.", "Together these used 95 vCPU-minutes."]}}